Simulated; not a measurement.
{"material": "CrB₂ on O-terminated diamond(001)", "family": "contacts to diamond", "design": {"semiconductor": "diamond", "face": "(001)", "contact": "CrB2", "termination": "O"}, "method": "Our DFT code. The contact is strained by up to 7% to fit the semiconductor's face, in up to eight orientations. For each, the learned potential PET-MAD searches where the two crystals end and how their outer atoms lie. Cells are ranked by its interface energy plus its energy for straining 1 nm of the contact. The lowest four, of those within 0.4 J/m² of the lowest, are relaxed in r²SCAN with PAW at 480 eV. Each alternates semiconductor and contact, with no vacuum and two interfaces, which are searched separately. Unless the face is polar, its barrier is the mean of the two. The electrostatic potential in the semiconductor's middle places the bulk's HSE06 band edges against r²SCAN's Fermi level, and the result is the mean over the cells. A cell's k-mesh is shifted to leave out the zone's centre and its other high-symmetry points, so that r²SCAN's narrow gap holds the Fermi level back less. VASP supplied the edges' small steps from the k-mesh to the true extrema, and the valence edge's rise by spin–orbit coupling.", "check_against_measurements": {"summary": "This method failed its comparison with measurements on such contacts. Against published hole barriers of 38 contacts on bare or terminated diamond, it was 0.62 eV off (root mean square), and 0.31 eV too high on average. The difference between two contacts or terminations was 0.66 eV off, which ties with the 0.67 eV of predicting none. Compounds and interface energies are unchecked. That comparison came before terminated faces were made to keep their order, and a rerun of most of those cases was no better. The calculated gap is 5.30 eV, against a measured 5.47 (as quoted by Baumann and Nemanich, Journal of Applied Physics 83, 2072, 1998). So these values are this method's, and aren't known to be a real contact's.", "properties": {}}, "no_result": "1 of its 1 cells gave no result, as their electrons didn't reach self-consistency, their distances or energies were impossible, or their runs were lost.", "run_times": ["structure search with the learned potential PET-MAD, 3 runs (212 to 243 atoms): 2,054 to 2,416 s each on 16 vCPUs (AMD EPYC)."]}